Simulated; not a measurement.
{"formula": "AgGaO(SeO4)", "space_group": "C2/c", "property": "Bader charges", "method": {"name": "r²SCAN, with Bader's analysis of the density", "program": "our DFT code", "known_error": "In our tests on over 100 crystals, our DFT code's and VASP's mean charges of an element differed by 0.01 e in the median, and by about 0.3 e at most, in perchlorates, where our DFT code's match a calculation with all the electrons."}, "notes": ["Sites are numbered by element in the order of the structure's list, and are given only where an element's atoms differ by 0.05 e or more.", "A Bader charge is not an oxidation state: in a salt it's usually smaller, and in an alloy it also counts how the atoms share the space.", "Our own script averages the atoms' charges, and gives any maximum of the density on a bond between two like atoms of a non-metal or metalloid to those atoms.", "The remaining notes are on the crystal's structure and ground state.", "r²SCAN puts Cu's and Ag's filled d levels too high, so such a compound's gap is typically 0.8 to 1.5 eV too narrow, and can close."], "structure": {"cell": {"a": 6.947, "b": 9.039, "c": 6.822, "beta": 112.84}, "sites": [["Ag", "4e", 0, 0.3259, 0.25], ["Ga", "4a", 0, 0, 0], ["Se", "4e", 0, 0.6802, 0.25], ["O", "4e", 0, 0.066, 0.25], ["O", "8f", 0.1053, 0.2142, 0.6194], ["O", "8f", 0.1775, 0.4274, 0.9231]], "relaxed_in": "r²SCAN", "starting_structure": "a calculated one from the Alexandria database"}, "values": {"mean_charges_e": {"Ag": 0.75, "Ga": 2.03, "Se": 2.95, "O": -1.15}, "charges_of_unlike_sites_e": {"O1": -1.24, "O2": -1.12, "O3": -1.12}, "mean_basin_volumes_Å3": {"Ag": 17.4, "Ga": 7.6, "Se": 8.0, "O": 13.1}}, "ground_state": {"method": "r²SCAN", "program": "our DFT code", "energy_above_hull_meV_per_atom": 62, "magnetic_order": "none"}, "run_times": {"this_property": ["Our DFT code, r²SCAN single point with Bader charges (16 atoms, 192 k-points): 9 s on 16 vCPUs (AMD EPYC)."]}}